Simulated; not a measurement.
{"formula": "Na4Al3Si3O12Cl", "space_group": "P-43n", "property": "Bader charges", "method": {"name": "r²SCAN, with Bader's analysis of the density", "program": "our DFT code", "known_error": "In our tests on over 100 crystals, our DFT code's and VASP's mean charges of an element differed by 0.01 e in the median, and by about 0.3 e at most, in perchlorates, where our DFT code's match a calculation with all the electrons."}, "notes": ["A Bader charge is not an oxidation state: in a salt it's usually smaller, and in an alloy it also counts how the atoms share the space.", "Our own script averages the atoms' charges, and gives any maximum of the density on a bond between two like atoms of a non-metal or metalloid to those atoms.", "The remaining notes are on the crystal's structure and ground state.", "The gap in r²SCAN is typically 20 to 30% too narrow, by our tests."], "caution": "The crystal's structure or ground state is in some doubt; see the notes after the results.", "structure": {"cell": {"a": 8.867}, "sites": [["Na", "8e", 0.1771, 0.1771, 0.1771], ["Al", "6c", 0.25, 0.5, 0], ["Si", "6d", 0.25, 0, 0.5], ["O", "24i", 0.0641, 0.3612, 0.649], ["Cl", "2a", 0, 0, 0]], "relaxed_in": "r²SCAN", "starting_structure": "a measured one from the Crystallography Open Database"}, "values": {"mean_charges_e": {"Na": 0.89, "Al": 2.58, "Si": 3.33, "O": -1.7, "Cl": -0.88}, "mean_basin_volumes_Å3": {"Na": 9.5, "Al": 3.5, "Si": 2.8, "O": 19.6, "Cl": 46.4}}, "ground_state": {"method": "r²SCAN", "program": "our DFT code", "energy_above_hull_meV_per_atom": 0, "magnetic_order": "none"}, "notes_on_the_results": {"notes": ["The basins leave out 3% of the cell, where the density is under 0.001 electrons per bohr³.", "The remaining notes are on the crystal's structure and ground state.", "Learned potentials relaxed some other structures of this formula and put them higher, and DFT didn't calculate them, so one may still be lower."]}, "run_times": {"this_property": ["Our DFT code, r²SCAN single point with Bader charges (46 atoms, 54 k-points): 69 s on 4 vCPUs (AMD EPYC)."]}}